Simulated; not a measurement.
{"material": "Rh(001) on C(111) (diamond structure)", "family": "metal films on covalent crystals", "design": {"metal": "Rh(001)", "substrate": "diamond(111)"}, "interface": "Rh(001) on C(111) (diamond structure)", "metal_structure": "fcc", "model": "A clean film on a clean face, at 0 K. It is strained to a common cell with at least six of its atoms to a layer, and never to a smaller one or a multiple of that, even where the two lattices match, so it usually meets the face at many different sites. The work of adhesion is the work to part them, or twice the metal's surface energy if that is less. The contact angle follows from it by the Young–Dupré equation.", "method": "r²SCAN+rVV10 with PAW at 450 eV, in the DFT code. The learned potential PET-MAD searched for the face's reconstruction and the film's placing, and DFT relaxed the lowest that it found, with the ceramic's lower half held and the film's outer layers rigid. There is no dipole correction. The ceramic's surface energy is for a slab 32 Å thick, with four times the layers of the one under the film and all its atoms free, by r²SCAN+rVV10, with its own PAW datasets and a smooth cutoff centred on 450 eV, with a dipole correction and 0.05 eV of smearing. A slab half as thick gives the same within 1%. Each material's crystal, the ceramic's surface energy, the metal's and an insulator's band edges were calculated once beforehand, and aren't among this design's timed runs. The crystals and edges are from the DFT code, and a surface energy whose method isn't given above is from the DFT code.", "check_against_measurements": {"summary": "This method failed its check. The work of adhesion was compared with published wetting, mostly read at second hand. Nearly all is of liquid drops, whose works were divided by 0.78, the median ratio of the liquids' measured tensions to the calculated surface energies. On 27 pairs, changes were 0.65 J/m² off, where 0.45 was allowed and predicting none gives 0.61, and the values were 0.7 J/m² too high on average, perhaps because the measured faces were oxidised. Changes of metal on one crystal were 0.44 off, against 0.70, and changes of crystal 0.92, against 0.36. The angle was not scored, and the height and the barrier are unchecked. Only six of the listed crystals were compared, and no film of Sb, Bi or a compound.", "properties": {}}, "known_limit": "The work to part is the strained film's, while the metal's surface energy is the unstrained one. The contact angle, the cap on the work of adhesion and any interface energy therefore mix the two, and may be biased where the strain changes the film's area by over 5%, as it does in this cell. The size of that bias wasn't calculated.", "caution": "Some of these results are doubtful; see the notes after them.", "work_of_adhesion_J_per_m2": 2.77, "work_to_part_J_per_m2": 2.77, "work_to_part_before_sides_relax_J_per_m2": 3.77, "work_to_part_by_PET_MAD_J_per_m2": 2.2, "given_back_as_sides_relax_J_per_m2": {"film": 0.26, "ceramic": 0.75}, "contact_angle_degrees": 96, "metal_surface_energy_J_per_m2": 3.08, "ceramic_surface_energy_mean_of_both_faces_J_per_m2": 4.15, "first_layer_above_highest_ceramic_atom_angstrom": 1.96, "first_layer_to_nearest_ceramic_atom": {"Rh–C": {"least_angstrom": 2.05, "mean_angstrom": 2.25, "film_atoms": 10, "film_atoms_near_the_least": 8, "near_means_within_angstrom": 0.35}}, "in_the_top_angstrom_of_a_cell_of_the_bare_face": "4 C", "area_angstrom2": 65.8, "film_principal_strains": [-0.0239, -0.0608], "angle_as_laid_between_film_shortest_in_plane_bond_and_face_shortest_repeat_degrees": 30.0, "k_mesh": [5, 2, 1], "electron_barrier_with_HSE06_edges_eV": 4.02, "ceramic_HSE06_gap_on_its_mesh_eV": 5.34, "barrier_range_over_the_middle_atoms_eV": 0.35, "barrier_definition": "The bulk's HSE06 conduction edge, lined up on the electrostatic potential at the slab's middle atoms, less the slab's r²SCAN+rVV10 Fermi level. The range is the span of those atoms' line-ups. That span is between single sites of a thin, relaxed slab, and isn't the mean's error. In 173 test designs the innermost atoms alone moved the mean by at most about 0.25 eV.", "bulk_HSE06_and_r2SCAN_edges_seconds_on_16_CPUs": 7, "structure_relaxed_by_PET_MAD": {"cell_angstrom": [[5.032, 0.0, 0.0], [2.516, 13.073, 0.0], [0.0, 0.0, 26.186]], "elements": ["C", "C", "C", "C", "C", "C", "C", "C", "C", "C", "C", "C", "C", "C", "C", "C", "C", "C", "C", "C", "C", "C", "C", "C", "C", "C", "C", "C", "C", "C", "C", "C", "C", "C", "C", "C", "C", "C", "C", "C", "C", "C", "C", "C", "C", "C", "C", "C", "C", "C", "C", "C", "C", "C", "C", "C", "C", "C", "C", "C", "C", "C", "C", "C", "C", "C", "C", "C", "C", "C", "C", "C", "C", "C", "C", "C", "C", "C", "C", "C", "C", "C", "C", "C", "C", "C", "C", "C", "C", "C", "C", "C", "C", "C", "C", "C", "Rh", "Rh", "Rh", "Rh", "Rh", "Rh", "Rh", "Rh", "Rh", "Rh", "Rh", "Rh", "Rh", "Rh", "Rh", "Rh", "Rh", "Rh", "Rh", "Rh", "Rh", "Rh", "Rh", "Rh", "Rh", "Rh", "Rh", "Rh", "Rh", "Rh", "Rh", "Rh", "Rh", "Rh", "Rh", "Rh", "Rh", "Rh", "Rh", "Rh"], "positions_angstrom": [[3.088, 1.123, 5.502], [4.346, 3.302, 5.502], [5.604, 5.48, 5.502], [1.83, 7.659, 5.502], [3.088, 9.838, 5.502], [4.346, 12.017, 5.502], [0.668, 1.068, 6.195], [1.926, 3.247, 6.195], [3.184, 5.425, 6.195], [4.442, 7.604, 6.195], [5.7, 9.783, 6.195], [6.958, 11.962, 6.195], [1.863, 0.378, 5.5], [3.121, 2.557, 5.5], [4.379, 4.736, 5.5], [5.637, 6.915, 5.5], [1.863, 9.094, 5.5], [3.121, 11.272, 5.5], [4.274, 0.439, 6.2], [5.532, 2.618, 6.2], [1.758, 4.796, 6.2], [3.016, 6.975, 6.2], [4.274, 9.154, 6.2], [5.532, 11.333, 6.2], [1.195, 0.762, 7.734], [2.453, 2.941, 7.734], [3.711, 5.12, 7.734], [4.969, 7.299, 7.734], [6.227, 9.478, 7.734], [2.453, 11.657, 7.734], [3.811, 0.705, 7.754], [5.069, 2.884, 7.754], [1.295, 5.063, 7.754], [2.553, 7.242, 7.754], [3.811, 9.421, 7.754], [5.069, 11.6, 7.754], [0.0, 0.0, 8.259], [1.258, 2.179, 8.259], [2.516, 4.358, 8.259], [3.774, 6.537, 8.259], [5.032, 8.715, 8.259], [6.29, 10.894, 8.259], [2.516, 0.0, 8.259], [3.774, 2.179, 8.259], [5.032, 4.358, 8.259], [1.258, 6.537, 8.259], [2.516, 8.715, 8.259], [3.774, 10.894, 8.259], [-0.009, 0.002, 9.91], [1.252, 2.182, 9.911], [2.514, 4.359, 9.909], [3.774, 6.538, 9.911], [5.033, 8.717, 9.91], [6.284, 10.898, 9.91], [2.502, 0.007, 9.741], [3.765, 2.182, 9.743], [5.025, 4.364, 9.741], [1.255, 6.539, 9.744], [2.513, 8.72, 9.741], [3.765, 10.899, 9.742], [2.559, 1.427, 10.32], [3.825, 3.602, 10.314], [5.084, 5.783, 10.323], [6.349, 7.958, 10.31], [2.565, 10.139, 10.318], [3.817, 12.319, 10.315], [4.981, 1.479, 10.348], [1.21, 3.661, 10.339], [2.474, 5.836, 10.345], [3.732, 8.018, 10.34], [4.984, 10.197, 10.343], [6.233, 12.377, 10.335], [1.952, 1.757, 12.782], [3.21, 3.965, 12.737], [4.485, 6.155, 12.781], [5.715, 8.337, 12.602], [6.976, 10.516, 12.714], [3.166, 12.652, 12.689], [4.505, 1.751, 11.847], [0.739, 3.929, 11.831], [2.005, 6.112, 11.844], [3.256, 8.297, 11.846], [4.505, 10.474, 11.845], [5.74, 12.657, 11.845], [0.573, 1.094, 12.781], [1.848, 3.284, 12.736], [3.107, 5.492, 12.779], [4.41, 7.668, 12.683], [5.63, 9.806, 12.712], [6.89, 11.983, 12.599], [3.051, 1.137, 11.84], [4.317, 3.321, 11.825], [5.583, 5.498, 11.841], [1.832, 7.666, 11.839], [3.067, 9.85, 11.839], [4.316, 12.027, 11.84], [5.051, 6.029, 14.808], [7.576, 6.002, 14.774], [7.606, 8.894, 14.934], [7.536, 11.639, 14.501], [7.559, 14.291, 14.811], [8.792, 16.684, 14.671], [5.092, 8.685, 14.506], [5.017, 11.435, 14.936], [10.066, 14.327, 14.774], [11.354, 16.719, 14.672], [3.79, 4.934, 16.89], [6.307, 4.934, 16.891], [6.323, 7.522, 16.758], [6.302, 10.163, 16.778], [6.285, 12.807, 16.76], [6.3, 15.396, 16.89], [8.847, 7.552, 16.742], [8.818, 10.169, 16.828], [8.793, 12.781, 16.738], [8.817, 15.398, 16.889], [5.044, 6.243, 18.792], [7.56, 6.243, 18.792], [7.56, 8.858, 18.792], [7.56, 11.472, 18.792], [7.56, 14.087, 18.792], [7.56, 16.702, 18.792], [5.044, 8.858, 18.792], [5.044, 11.472, 18.792], [10.076, 14.087, 18.792], [10.076, 16.702, 18.792], [3.786, 4.936, 20.686], [6.302, 4.936, 20.686], [6.302, 7.55, 20.686], [6.302, 10.165, 20.686], [6.302, 12.78, 20.686], [6.302, 15.394, 20.686], [8.818, 7.55, 20.686], [8.818, 10.165, 20.686], [8.818, 12.78, 20.686], [8.818, 15.394, 20.686]]}, "structure_relaxed_by_DFT": {"cell_angstrom": [[5.032, 0.0, 0.0], [2.516, 13.073, 0.0], [0.0, 0.0, 26.186]], "elements": ["C", "C", "C", "C", "C", "C", "C", "C", "C", "C", "C", "C", "C", "C", "C", "C", "C", "C", "C", "C", "C", "C", "C", "C", "C", "C", "C", "C", "C", "C", "C", "C", "C", "C", "C", "C", "C", "C", "C", "C", "C", "C", "C", "C", "C", "C", "C", "C", "C", "C", "C", "C", "C", "C", "C", "C", "C", "C", "C", "C", "C", "C", "C", "C", "C", "C", "C", "C", "C", "C", "C", "C", "C", "C", "C", "C", "C", "C", "C", "C", "C", "C", "C", "C", "C", "C", "C", "C", "C", "C", "C", "C", "C", "C", "C", "C", "Rh", "Rh", "Rh", "Rh", "Rh", "Rh", "Rh", "Rh", "Rh", "Rh", "Rh", "Rh", "Rh", "Rh", "Rh", "Rh", "Rh", "Rh", "Rh", "Rh", "Rh", "Rh", "Rh", "Rh", "Rh", "Rh", "Rh", "Rh", "Rh", "Rh", "Rh", "Rh", "Rh", "Rh", "Rh", "Rh", "Rh", "Rh", "Rh", "Rh"], "positions_angstrom": [[3.088, 1.123, 5.502], [4.346, 3.302, 5.502], [5.604, 5.48, 5.502], [1.83, 7.659, 5.502], [3.088, 9.838, 5.502], [4.346, 12.017, 5.502], [0.668, 1.068, 6.195], [1.926, 3.247, 6.195], [3.184, 5.425, 6.195], [4.442, 7.604, 6.195], [5.7, 9.783, 6.195], [6.958, 11.962, 6.195], [1.863, 0.378, 5.5], [3.121, 2.557, 5.5], [4.379, 4.736, 5.5], [5.637, 6.915, 5.5], [1.863, 9.094, 5.5], [3.121, 11.272, 5.5], [4.274, 0.439, 6.2], [5.532, 2.618, 6.2], [1.758, 4.796, 6.2], [3.016, 6.975, 6.2], [4.274, 9.154, 6.2], [5.532, 11.333, 6.2], [1.195, 0.762, 7.734], [2.453, 2.941, 7.734], [3.711, 5.12, 7.734], [4.969, 7.299, 7.734], [6.227, 9.478, 7.734], [2.453, 11.657, 7.734], [3.811, 0.705, 7.754], [5.069, 2.884, 7.754], [1.295, 5.063, 7.754], [2.553, 7.242, 7.754], [3.811, 9.421, 7.754], [5.069, 11.6, 7.754], [0.0, 0.0, 8.259], [1.258, 2.179, 8.259], [2.516, 4.358, 8.259], [3.774, 6.537, 8.259], [5.032, 8.715, 8.259], [6.29, 10.894, 8.259], [2.516, 0.0, 8.259], [3.774, 2.179, 8.259], [5.032, 4.358, 8.259], [1.258, 6.537, 8.259], [2.516, 8.715, 8.259], [3.774, 10.894, 8.259], [-0.006, 0.003, 9.906], [1.254, 2.181, 9.908], [2.516, 4.358, 9.906], [3.776, 6.536, 9.906], [5.034, 8.716, 9.904], [6.286, 10.896, 9.903], [2.502, 0.007, 9.738], [3.764, 2.183, 9.741], [5.025, 4.363, 9.739], [1.254, 6.539, 9.741], [2.512, 8.718, 9.736], [3.764, 10.9, 9.736], [2.56, 1.426, 10.32], [3.824, 3.601, 10.316], [5.085, 5.782, 10.323], [6.35, 7.958, 10.311], [2.567, 10.135, 10.313], [3.819, 12.32, 10.314], [4.981, 1.48, 10.349], [1.21, 3.661, 10.342], [2.474, 5.836, 10.346], [3.731, 8.016, 10.339], [4.982, 10.199, 10.338], [6.233, 12.376, 10.338], [1.952, 1.751, 12.768], [3.214, 3.964, 12.731], [4.487, 6.162, 12.763], [5.714, 8.345, 12.587], [6.982, 10.511, 12.683], [3.161, 12.647, 12.676], [4.51, 1.745, 11.846], [0.741, 3.928, 11.835], [2.009, 6.111, 11.845], [3.264, 8.293, 11.842], [4.51, 10.47, 11.831], [5.745, 12.652, 11.843], [0.581, 1.081, 12.763], [1.854, 3.279, 12.731], [3.116, 5.491, 12.769], [4.422, 7.669, 12.678], [5.634, 9.806, 12.684], [6.902, 11.97, 12.592], [3.057, 1.131, 11.839], [4.326, 3.316, 11.829], [5.588, 5.498, 11.839], [1.839, 7.664, 11.836], [3.072, 9.846, 11.824], [4.319, 12.023, 11.835], [5.044, 6.083, 14.812], [7.564, 6.012, 14.762], [7.591, 8.828, 14.914], [7.546, 11.554, 14.498], [7.579, 14.23, 14.814], [8.801, 16.68, 14.662], [5.077, 8.758, 14.498], [5.032, 11.489, 14.914], [10.092, 14.308, 14.76], [11.372, 16.709, 14.66], [3.792, 4.93, 16.88], [6.309, 4.937, 16.869], [6.328, 7.516, 16.767], [6.31, 10.158, 16.74], [6.294, 12.801, 16.766], [6.313, 15.381, 16.869], [8.848, 7.542, 16.746], [8.826, 10.16, 16.764], [8.806, 12.775, 16.746], [8.83, 15.387, 16.879], [5.053, 6.237, 18.785], [7.569, 6.237, 18.785], [7.569, 8.852, 18.785], [7.569, 11.466, 18.785], [7.569, 14.081, 18.785], [7.569, 16.696, 18.785], [5.053, 8.852, 18.785], [5.053, 11.466, 18.785], [10.085, 14.081, 18.785], [10.085, 16.696, 18.785], [3.795, 4.93, 20.679], [6.311, 4.93, 20.679], [6.311, 7.544, 20.679], [6.311, 10.159, 20.679], [6.311, 12.774, 20.679], [6.311, 15.388, 20.679], [8.827, 7.544, 20.679], [8.827, 10.159, 20.679], [8.827, 12.774, 20.679], [8.827, 15.388, 20.679]]}, "notes_on_the_results": {"warnings": ["The first layer's atoms have moved sideways against one another by 0.5 Å in rms, so that layer has turned or rearranged under the rest of the film, and the results are for that structure. In PET-MAD this placing takes 2.20 J/m² to part, against a median of 2.11 for all 16.", "The ceramic's top, from which the height is taken, is at its highest C, and 0.21 Å above the bare face's. Of the atoms in its outer 1 Å, 10 of 24 C have risen by 0.12 to 0.21 Å. The rest have kept their heights within 0.1 Å.", "The film lies on a thinner slab than the surface energy is for, and wasn't tried on a thicker one."]}, "run_times": ["search of a film's placings with PET-MAD (136 atoms): 80 s on 16 vCPUs (AMD EPYC).", "r²SCAN+rVV10 relaxation of a slab, 5 runs (40 to 136 atoms): 75 to 307 s each on 16 vCPUs (AMD EPYC, Intel Xeon).", "r²SCAN+rVV10 levels of a slab (136 atoms): 83 s on 16 vCPUs (Intel Xeon)."]}